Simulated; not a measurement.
{"formula": "Mg3Ni2AuIn3", "space_group": "P-62m", "property": "optical response and colour of a metal", "method": {"name": "r²SCAN", "program": "dft", "known_error": "In our tests on 21 metals, its reflectance near 633 nm missed the measured one by 4 percentage points in the median, but by 19 to 28 in copper, TiN and AuAl₂, and in an earlier test by 38 in VN."}, "notes": ["The spectrum is that of independent particles, without local fields or spin–orbit coupling. The free electrons' damping isn't calculated, but taken as 0.1 eV. The transitions between bands are smeared by 0.1 eV, and their lifetimes, which would smooth peaks and dips, are left out.", "A reflectance is a flat surface's at normal incidence, and the colour is that of its mirror reflection in daylight. They and ε are means over polarisations. The film is free-standing and has that mean ε, and the sunlight is AM1.5G. The sphere is far smaller than the wavelength, and a value for a range is a mean over photon energy. The dip is the lowest clear local minimum from 390 to 750 nm, and its place is only rough.", "The lowest plasmon is taken as the first energy at which ε₁ rises through zero with an ε₂ under 2, or under 5 if that zero is sharp. The strongest peak of energy loss can lie far higher. Over 8 eV ε₁ often grazes zero, so the plasmon can be many eV wide, and another zero could have counted. Its energy hasn't been tested against measurement."], "structure": {"cell": {"a": 7.555, "c": 3.216}, "sites": [["Mg", "3f", 0.2854, 0, 0], ["Ni", "2c", "1/3", "2/3", 0], ["Au", "1b", 0, 0, 0.5], ["In", "3g", 0.6116, 0, 0.5]], "relaxed_in": "r²SCAN", "starting_structure": "a calculated one from the Alexandria database"}, "values": {"unscreened_plasma_energy_of_free_electrons_eV": 4.73, "least_unscreened_plasma_energy_over_polarisations_eV": 4.45, "polarisation_of_plasmon_and_onset": "none, as they are those of the mean ε", "lowest_plasmon_eV": 11.43, "interband_onset_eV": null, "reflectance_percent": {"450 nm": 65, "550 nm": 57, "633 nm": 57, "650 nm": 57}, "permittivity_at_633_nm": {"ε1": -0.82, "ε2": 23}, "dip_in_reflectance": {"wavelength_nm": 600, "reflectance_percent": 57}, "interband_ε2": {"0.5 eV": 73, "0.75 eV": 73, "1 eV": 64, "1.25 eV": 38, "1.5 eV": 21, "2 eV": 23, "3 eV": 18, "5 eV": 4.4}, "plasmonic_quality_−ε1/ε2_at_633_nm": 0.04, "colour_CIELAB": {"L*": 81, "a*": 2, "b*": -6, "C*": 7}, "sunlight_absorbed_by_an_opaque_piece_percent": 34, "daylight_through_a_10_nm_film_percent": 18, "width_of_hyperbolic_range_eV": 0.0, "absorption_of_a_small_sphere_in_water_um2_per_um3": {"400 to 700 nm": 11, "700 to 1350 nm": 4.6}, "mean_interband_ε2_from_800_to_2500_nm": 55}, "ground_state": {"method": "r²SCAN", "program": "dft", "energy_above_hull_meV_per_atom": 103, "magnetic_order": "none"}, "notes_on_the_results": {"notes": ["The free electrons' plasma energy is 4.73 eV (4.9 across c and 4.5 along c). With the transitions between bands, the lowest plasmon lies at 11.43 eV, where the mean ε₁ rises through zero and ε₂, with the free electrons' part, is 0.85.", "Up to 8 eV, the mean ε₂ of the transitions between bands has local peaks of 85 at 0.6 eV and 28 at 2.5 eV. It is already over 1 at 0.3 eV, the lowest energy that is looked at, so no onset is given. A clear window, in which it stays under 1 just above the plasmon, is looked for only where the plasmon lies under 5 eV.", "At 633 nm, by axis, ε is 2.1 + 24i across c and −6.6 + 20i along c. Depending on the polarisation, it reflects 55% across c and 61% along c, a contrast of 5 points by the unrounded values.", "The absorption of a small sphere of it in water has no strong, clear peak between 0.5 and 5 eV, but rises to 102 μm² per μm³ by 5 eV. The sphere's plasmon needs ε₁ near −3.5 and a small ε₂.", "From 1.70 eV to 2.09 eV, ε₁ is negative for one polarisation and positive for another, and that is the widest of several such stretches. But to count as hyperbolic it has to be larger in size than ε₂ in both, and no such range is 0.05 eV wide. Within that stretch it comes nearest at 1.88 eV, where ε is 2.4 + 23i across c and −8.7 + 22i along c."]}, "run_times": {"this_property": ["r²SCAN single point with independent-particle optics (9 atoms, 504 k-points, 121 bands, k·p interpolation between the k-points): 2.1 min on 4 vCPUs (Intel Xeon)."]}}